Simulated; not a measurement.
{"formula": "AgZr(BO3)2", "space_group": "C2/c", "property": "refractive index and optical absorption", "method": {"name": "r²SCAN by independent particles, moved to HSE06's gap, without excitons, local fields, phonons or spin–orbit coupling", "program": "dft", "known_error": "We have no test on magnets, and in our tests on 54 other crystals with direct gaps over 1.2 eV, it missed the refractive index measured below the gap by 3% on average."}, "notes": ["The onsets share the error of HSE06's gap. We have no test on such magnets, and in our tests on 44 magnetic insulators of 3d metals HSE06 missed the measured gap by 0.7 eV on average.", "The remaining notes are on the crystal's structure and ground state.", "r²SCAN can choose the wrong magnetic order, or give one to a crystal that really has none."], "caution": "Some of these results are doubtful; see the notes after them.", "structure": {"cell": {"a": 7.271, "b": 9.867, "c": 6.544, "beta": 109.5}, "sites": [["Ag", "4e", 0, 0.0907, 0.25], ["Zr", "4e", 0, 0.5671, 0.25], ["B", "8f", 0.2429, 0.3398, 0.2551], ["O", "8f", 0.0884, 0.3972, 0.0919], ["O", "8f", 0.1759, 0.0673, 0.5843], ["O", "8f", 0.2091, 0.2919, 0.7543]], "relaxed_in": "r²SCAN", "starting_structure": "a calculated one from the Alexandria database"}, "values": {"refractive_index_at_long_wavelengths": 2.24, "electronic_permittivity": 5.11, "refractive_index_at_589_nm": 2.14, "refractive_index_at_589_nm_by_polarisation": {"at 24° from c": 1.32, "along b": 2.38, "at 43° from a": 2.7}, "birefringence_at_long_wavelengths": 0.565, "birefringence_at_589_nm": 1.387, "abbe_number": null, "onset_of_direct_absorption_at_1_per_μm_eV": 1.87, "onset_above_band_gap_eV": 0.07, "onset_of_direct_absorption_at_10_per_μm_eV": 1.89, "direct_absorption_at_589_nm_per_μm": 15, "efficiency_of_an_ideal_solar_cell_0.5_μm_thick_by_direct_absorption_percent": 24.2}, "ground_state": {"method": "r²SCAN", "program": "dft", "energy_above_hull_meV_per_atom": 94, "magnetic_order": "antiferromagnetic"}, "notes_on_the_results": {"notes": ["Every transition is moved up by 1.22 eV, which makes the least direct gap 1.87 eV, as in HSE06. The band gap in HSE06 is 1.80 eV, and without phonons nothing is absorbed between the two.", "The transition across r²SCAN's least direct gap is weak: its Kane energy 2|p|²/m is 0.06 eV, as a mean over polarisations. No transition at that point up to 3.0 eV higher has a mean Kane energy of 1 eV. But absorption is strong just above that gap, so the transition across the least direct gap doesn't describe the edge.", "Up to 9 eV, the mean ε₂, smoothed by 0.1 eV, has 5 peaks, of which the lowest in energy and the most prominent are 4.5 at 2.0 eV, 5.0 at 2.5 eV, 5.0 at 3.0 eV and 3.7 at 7.7 eV.", "Light of 589 nm lies above the direct gap, so the index there is the real part of a complex one, which we haven't tested and which can change fast with the wavelength. The mean index doesn't rise from 656 nm to 486, where it is 3.43 and 2.18, so it has no Abbe number.", "The mean indices, the absorption, its onsets and the efficiency are from n and k averaged over the three principal polarisations, whose permittivities are the eigenvalues of the complex tensor. The electronic permittivity is the mean of those eigenvalues in the static limit, and so needn't be the mean index squared. At 589 nm the three polarisations have indices of 1.41, 2.38 and 2.63, and coefficients 4πk/λ of 29, 9.6 and 6.7 per μm. The principal polarisations aren't all linear here, so their indices differ from those of linear ones, which give the birefringence. Where the polarisations differ much, a real film or powder can be far from their mean, depending on its grains' size and orientation. Strong transitions at lower photon energies push at least one polarisation's ε₁ near or below zero there. Local fields and those transitions' lifetimes would move and weaken that resonance, so the values at this wavelength are only rough.", "Sunlight (AM1.5G) offers 19.6 mA/cm² above the band gap of 1.80 eV, of which a film 500 nm thick on a mirror, with no reflection at its front, absorbs 17.5 by direct transitions. With only the radiative loss of a perfect absorber with that gap, a film's efficiency would be 24.2%. That is as uncertain as the absorption near the edge.", "The shift exceeds the gap that it corrects, so the strength of the absorption near the edge is uncertain. Where that absorption is strong, the index is uncertain too, even at long wavelengths. In a magnet one shift for all transitions is crude, and those within an ion's own shell, which colour many such crystals, are missing.", "The remaining notes are on the crystal's structure and ground state.", "Without a U, the gap in r²SCAN of a compound with moments on an open d shell can be several times too narrow."]}, "run_times": {"this_property": ["HSE06 single point with band energies (40 atoms, 20 k-points, bands at 9 k-points, spin-polarised): 1.8 min on 16 vCPUs (AMD EPYC).", "r²SCAN single point with independent-particle optics (40 atoms, 90 k-points, 269 bands, k·p interpolation between the k-points, spin-polarised): 2.5 min on 16 vCPUs (AMD EPYC).", "r²SCAN single point with independent-particle optics (40 atoms, 90 k-points, 1 k-point for the optics, 69 empty bands, spin-polarised): 82 s on 16 vCPUs (AMD EPYC).", "Together these used 91 vCPU-minutes."]}}